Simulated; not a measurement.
{"formula": "Rb3Pb2SnCl9", "space_group": "P-3m1", "property": "refractive index and optical absorption", "method": {"name": "r²SCAN with spin–orbit coupling, by independent particles, with the shift that would give HSE06's gap without the coupling, and without excitons, local fields or phonons", "program": "dft", "known_error": "In our tests it missed 15 measured gaps of compounds of Tl, Pb or Bi by 0.4 eV on average, mostly too low, and eight refractive indices were 4% too high."}, "notes": ["Each transition is smeared by 0.1 eV, which limits how well an onset is placed.", "If this is a halide perovskite, its gap with the coupling is far too narrow: in our tests by 0.5 eV with germanium, and in static cubic cells by 1.1 to 2.1 with tin and 1.5 with lead.", "The remaining notes are on the crystal's structure and ground state.", "Without spin–orbit coupling, the gap in r²SCAN+rVV10 of a compound of Pb, Bi or Po can be far wider than the real one, as it is in PbTe and Bi₂Te₃.", "With spin–orbit coupling a gap in r²SCAN+rVV10 is usually too narrow, so it needn't be nearer the real one than the gap without."], "caution": "Some of these results are doubtful; see the notes after them.", "structure": {"cell": {"a": 7.867, "c": 9.748}, "sites": [["Rb", "1a", 0, 0, 0], ["Rb", "2d", "1/3", "2/3", 0.2848], ["Pb", "2d", "1/3", "2/3", 0.8252], ["Sn", "1b", 0, 0, 0.5], ["Cl", "3e", 0.5, 0, 0], ["Cl", "6i", 0.1595, 0.8405, 0.6743]], "relaxed_in": "r²SCAN+rVV10", "starting_structure": "a calculated one from the Alexandria database"}, "values": {"refractive_index_at_long_wavelengths": 2.05, "electronic_permittivity": 4.21, "refractive_index_at_589_nm": 2.21, "refractive_index_at_589_nm_by_polarisation": {"across c": 2.2, "along c": 2.22}, "birefringence_at_long_wavelengths": 0.002, "birefringence_at_589_nm": 0.02, "abbe_number": null, "onset_of_direct_absorption_at_1_per_μm_eV": 1.3, "onset_above_band_gap_eV": 0.18, "onset_of_direct_absorption_at_10_per_μm_eV": 2.62, "direct_absorption_at_589_nm_per_μm": 3.0, "efficiency_of_an_ideal_solar_cell_0.5_μm_thick_by_direct_absorption_percent": 27.8}, "ground_state": {"method": "r²SCAN+rVV10", "program": "dft", "energy_above_hull_meV_per_atom": 87, "magnetic_order": "none"}, "notes_on_the_results": {"notes": ["Every transition is moved up by 0.32 eV, which without the coupling would make the least direct gap 2.12 eV, as in HSE06. The coupling narrows r²SCAN's least direct gap by 1.00 eV, to 0.80 eV, which the shift makes 1.12 eV. It narrows r²SCAN's band gap by 1.00 eV, and the same change turns the 2.12 eV in HSE06 into 1.12 eV.", "The polarisations' onsets lie close together: their spread, from where one reaches 1 per μm to where all do, is 0.01 eV.", "Up to 8 eV, the mean ε₂, smoothed by 0.1 eV, has 5 peaks, of which the lowest in energy and the most prominent are 2.6 at 2.9 eV, 2.7 at 3.9 eV, 2.9 at 4.7 eV and 2.6 at 5.5 eV.", "Light of 589 nm lies above the direct gap, so the index there is the real part of a complex one, which we haven't tested and which can change fast with the wavelength. The mean index rises by 0.1191 from 656 to 486 nm, for an Abbe number of 10.2, which doesn't count, since the crystal absorbs at or near those wavelengths.", "Sunlight (AM1.5G) offers 43.6 mA/cm² above the band gap of 1.12 eV, of which a film 500 nm thick on a mirror, with no reflection at its front, absorbs 36.6. With only the radiative loss of a perfect absorber with that gap, a film's efficiency would be 27.8%.", "Without the coupling, by the same functional and shift, absorption would reach 1 per μm at 2.17 eV, which is 0.05 eV above its band gap of 2.12 eV; the index at 589 nm would be 2.21; a film's efficiency would be 18.9%.", "The remaining notes are on the crystal's structure and ground state.", "The crystal's relaxation moved far from the starting structure."]}, "run_times": {"this_property": ["r²SCAN single point, 2 runs (15 atoms): 5 s (18 k-points) and 10 s (100 k-points) on 4 vCPUs (AMD EPYC).", "r²SCAN single point with band energies (15 atoms, 18 k-points, bands at 44 k-points): 6 s on 16 vCPUs (AMD EPYC).", "r²SCAN single point with band energies (15 atoms, 18 k-points, bands at 11 k-points): 8 s on 4 vCPUs (AMD EPYC).", "HSE06 single point (15 atoms, 18 k-points): 8 s on 16 vCPUs (AMD EPYC).", "r²SCAN+SOC single point with band energies (15 atoms, 18 k-points, with a search for the band edges over many further k-points): 7 s on 16 vCPUs (AMD EPYC).", "r²SCAN+SOC single point with independent-particle optics (15 atoms, 4×4×4 k-mesh, 12×12×12 k-mesh for the optics, 310 bands): 9.8 min on 16 vCPUs (AMD EPYC).", "r²SCAN single point with independent-particle optics (15 atoms, 4×4×4 k-mesh, 12×12×12 k-mesh for the optics, 155 bands): 35 s on 16 vCPUs (AMD EPYC).", "r²SCAN single point with independent-particle optics (15 atoms, 36 k-points, 155 bands, k·p interpolation between the k-points): 39 s on 4 vCPUs (AMD EPYC).", "Together these used 2.9 vCPU-hours."]}}